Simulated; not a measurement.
{"formula": "Cu3Mo2O8(OH)2", "space_group": "P2_1/c", "property": "magnetic ordering temperature, exchange couplings and magnons", "method": {"name": "r²SCAN+U (U = 3 eV on Cu and 2.7 eV on Mo) fit to collinear orders' energies, with a classical Monte Carlo", "program": "The DFT code and UppASD 6.0.2", "known_error": "Our tests had too few crystals with such spins to give its error."}, "notes": ["These values belong to the calculated collinear order, which may well not be the real one, and another order would have others.", "The couplings are from the energies of collinear orders, with the relaxed crystal held. 23 runs were made, in cells of up to 68 atoms. The k-meshes have 12 to 24 points.", "In a ferrimagnet the Curie–Weiss temperature describes only the susceptibility far above the transition, and says little about the transition itself.", "Without a U, this fit gave KCuF₃ five times its measured temperature, so with spins on Cu its temperatures may be far too high.", "The Curie–Weiss temperature is much rougher than an ordering temperature, and can have the wrong sign where couplings compete.", "A coupling's neighbours are the number of such pairs that an atom of its first site has, on average.", "With the same couplings, quantum spins S would have mean-field and Curie–Weiss temperatures (S + 1)/S times as large as these classical ones.", "With a U the couplings and magnons may still be too strong. Classical spins order too low, which can hide that in the temperature.", "An element's sites are numbered as they come in the structure.", "The remaining notes are on the crystal's structure and ground state.", "In our tests on ten oxides and oxychlorides of divalent Cu, the gap in r²SCAN with a U missed measured ones by 0.4 eV on average, and was from 1.0 too narrow to 0.4 too wide.", "r²SCAN+U can choose the wrong magnetic order, or give one to a crystal that really has none."], "caution": "Some of these results are doubtful; see the notes after them.", "values": {"curie_temperature_K": 4.8, "mean_field_temperature_K": 7.3, "curie_weiss_temperature_K": 0.057, "model_keeps_the_order": true, "magnon_bandwidth_meV": 7.1, "spin_wave_stiffness_meV_Å2": 34, "exchange_stiffness_pJ_per_m": 0.06, "mean_spins_with_what_they_induce_μB": {"Cu1": 1.0, "Cu2": 1.0}, "chief_couplings": [{"pair": "Cu2–Cu2", "distance_Å": 3.01, "neighbours": 1, "spins": "parallel", "J_meV": 1.02}, {"pair": "Cu2–Cu2", "distance_Å": 4.72, "neighbours": 1, "spins": "parallel", "J_meV": -0.09}, {"pair": "Cu2–Cu2", "distance_Å": 5.61, "neighbours": 2, "spins": "parallel", "J_meV": 0.09}, {"pair": "Cu2–Cu2", "distance_Å": 5.67, "neighbours": 2, "spins": "parallel", "J_meV": 0.03}, {"pair": "Cu2–Cu2", "distance_Å": 6.05, "neighbours": 2, "spins": "parallel", "J_meV": 0.11}, {"pair": "Cu2–Cu2", "distance_Å": 6.35, "neighbours": 1, "spins": "parallel", "J_meV": -0.1}, {"pair": "Cu1–Cu2", "distance_Å": 3.17, "neighbours": 2, "spins": "opposed", "J_meV": -0.12}, {"pair": "Cu1–Cu2", "distance_Å": 3.19, "neighbours": 2, "spins": "opposed", "J_meV": -0.13}, {"pair": "Cu1–Cu2", "distance_Å": 5.18, "neighbours": 2, "spins": "opposed", "J_meV": -0.1}, {"pair": "Cu1–Cu2", "distance_Å": 5.98, "neighbours": 2, "spins": "opposed", "J_meV": -0.26}, {"pair": "Cu1–Cu2", "distance_Å": 6.02, "neighbours": 2, "spins": "opposed", "J_meV": -0.09}, {"pair": "Cu1–Cu1", "distance_Å": 5.4, "neighbours": 2, "spins": "parallel", "J_meV": 0.14}]}, "structure": {"cell": {"a": 5.396, "b": 14.001, "c": 7.184, "beta": 129.43}, "sites": [["Cu", "2a", 0, 0, 0], ["Cu", "4e", 0.3787, 0.0935, 0.5179], ["Mo", "4e", 0.419, 0.6539, 0.3763], ["O", "4e", 0.039, 0.6295, 0.0892], ["O", "4e", 0.2088, 0.531, 0.8422], ["O", "4e", 0.2676, 0.113, 0.1229], ["O", "4e", 0.4418, 0.5907, 0.5966], ["O", "4e", 0.4554, 0.7231, 0.9376], ["H", "4e", 0.088, 0.5679, 0.8759]], "relaxed_in": "r²SCAN+U (U = 3 eV on Cu and 2.7 eV on Mo)", "starting_structure": "a measured one from the Crystallography Open Database"}, "ground_state": {"method": "r²SCAN+U", "program": "dft", "energy_above_hull_meV_per_atom": 0, "magnetic_order": "ferrimagnetic", "kind_of_order_is_decided_in_this_method": false}, "notes_on_the_results": {"notes": ["They are fitted to E = −Σ J e·e over pairs of unit vectors, so a positive J favours parallel spins. There are 16 couplings, out to 6.7 Å, which take in those of longer bonds. Of the couplings, 4 are too small to tell from none, and taken as none. The fit has no separate term for 2 bonds within that reach, the shortest at 6.39 Å, so their couplings are either missing or taken in by others. The fit misses the energies by 0.03 meV per spin, where those energies span 1.6 meV per spin. So large a misfit could hide weak couplings that matter, so the results are rough.", "All of one atom's couplings add up to: Cu1 +1.69, Cu2 +1.99 meV. In such a sum each counts as positive where it favours this order. In the model, parallel spins lie 0.94 meV per spin above this order, with the structure held.", "In the model this order is stable against every small turn, so no spiral, canting or other order lies lower.", "The magnons are from linear spin-wave theory without anisotropy. Their stiffness is the geometric mean of three principal values that run from 18 to 59 meV Å².", "The remaining notes are on the crystal's structure and ground state.", "The magnetic order is undecided, since the lowest states are too close to rank with confidence.", "The gap depends on the order: in r²SCAN+U and on the same k-points, another state, with opposed spins and no net moment, has a gap that is 0.05 eV wider."]}, "run_times": {"this_property": ["r²SCAN+U single point, 23 runs (spin-polarised): from 17 s (34 atoms, 24 k-points) to 79 s (68 atoms, 12 k-points) on 16 vCPUs (AMD EPYC), summing to 17 min.", "UppASD, classical Heisenberg Monte Carlo temperature scan with the model's ground state and spin waves (6 spins and 40 couplings per cell, supercells of some thousands of spins): 21 s on 16 vCPUs (AMD EPYC).", "Together these used 4.6 vCPU-hours."]}}